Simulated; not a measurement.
{"formula": "Bi2CuScS5", "space_group": "Cmc2_1", "property": "electric field gradients and quadrupole couplings", "method": {"name": "r²SCAN", "program": "dft", "known_error": "In our tests on 74 crystals, 83 quadrupole couplings of various elements lay typically 10% from the measured ones, and within 25% four times in five, though small ones can be far off."}, "notes": ["The gradients are for atoms at rest. Vzz is the tensor's principal value of largest size. A coupling is the size of eQVzz/h, for the isotope's tabulated quadrupole moment Q (Stone, IAEA, INDC(NDS)-0833, 2021, and for Bi arXiv:2503.19488). A site's number counts its element's sites in the structure's order. The gradients are calculated with harder PAW data than usual, which can change the gradients at elements other than Bi by about a tenth.", "Spin–orbit coupling is left out, which can move the gradients at and beside Bi. In our tests it moved some heavy elements' by next to nothing, and Bi's in Bi₂Se₃ by over half.", "The remaining notes are on the crystal's structure and ground state.", "r²SCAN puts Cu's and Ag's filled d levels too high, so such a compound's gap is typically 0.6 to 1.1 eV too narrow, and can close.", "With spin–orbit coupling a gap in r²SCAN is usually too narrow, so it needn't be nearer the real one than the gap without."], "caution": "Some of these results are doubtful; see the notes after them.", "values": {"sites": {"Bi1": {"Vzz_1e21_V_per_m2": -31.2, "asymmetry": 0.58, "Vzz_axis": "at 33° to its shortest bond (to S)", "isotope": "209Bi", "quadrupole_coupling_size_MHz": 318, "highest_NQR_line_MHz": 51.6}, "Bi2": {"Vzz_1e21_V_per_m2": -26.9, "asymmetry": 0.39, "Vzz_axis": "at 31° to its shortest bond (to S)", "isotope": "209Bi", "quadrupole_coupling_size_MHz": 274, "highest_NQR_line_MHz": 45.2}, "Cu": {"Vzz_1e21_V_per_m2": -0.97, "asymmetry": 0.38, "isotope": "63Cu", "quadrupole_coupling_size_MHz": 5.17, "highest_NQR_line_MHz": 2.65}, "Sc": {"Vzz_1e21_V_per_m2": 1.03, "asymmetry": 0.09, "isotope": "45Sc", "quadrupole_coupling_size_MHz": 5.47, "highest_NQR_line_MHz": 1.17}, "S1": {"Vzz_1e21_V_per_m2": 10.8, "asymmetry": 0.42, "isotope": "33S", "quadrupole_coupling_size_MHz": 18.1, "highest_NQR_line_MHz": 9.32}, "S2": {"Vzz_1e21_V_per_m2": 9.34, "asymmetry": 0.13, "isotope": "33S", "quadrupole_coupling_size_MHz": 15.7, "highest_NQR_line_MHz": 7.86}, "S3": {"Vzz_1e21_V_per_m2": 1.38, "asymmetry": 0.97, "isotope": "33S", "quadrupole_coupling_size_MHz": 2.32, "highest_NQR_line_MHz": 1.33}, "S4": {"Vzz_1e21_V_per_m2": -9.56, "asymmetry": 0.16, "isotope": "33S", "quadrupole_coupling_size_MHz": 16.1, "highest_NQR_line_MHz": 8.06}, "S5": {"Vzz_1e21_V_per_m2": -10.6, "asymmetry": 0.11, "isotope": "33S", "quadrupole_coupling_size_MHz": 17.7, "highest_NQR_line_MHz": 8.88}}}, "structure": {"cell": {"a": 3.858, "b": 18.015, "c": 11.898}, "sites": [["Bi", "4a", 0, 0.092, 0], ["Bi", "4a", 0, 0.1474, 0.4049], ["Cu", "4a", 0, 0.4264, 0.1854], ["Sc", "4a", 0, 0.1989, 0.7363], ["S", "4a", 0, 0.0593, 0.7858], ["S", "4a", 0, 0.2911, 0.389], ["S", "4a", 0, 0.3099, 0.0961], ["S", "4a", 0, 0.3462, 0.7497], ["S", "4a", 0, 0.4934, 0.0234]], "relaxed_in": "r²SCAN", "starting_structure": "a calculated one from the Alexandria database"}, "ground_state": {"method": "r²SCAN", "program": "dft", "energy_above_hull_meV_per_atom": 21, "magnetic_order": "none"}, "notes_on_the_results": {"notes": ["By Löwdin's projections, Bi1's p orbital along the axis of Vzz holds 0.81 electrons, and the two across it 0.70 each on average; Bi2's p orbital along the axis of Vzz holds 0.78 electrons, and the two across it 0.69 each on average. These counts move charge from anions to cations, so they compare only between sites with like neighbours, and to about 0.03 electron. In our tests an imbalance of under 0.2 electron followed the gradient poorly.", "Where the asymmetry is near 1, Vzz's sign and axis say little."]}, "run_times": {"this_property": ["r²SCAN single point with electric field gradients (18 atoms, 120 k-points, 800 eV cutoff): 2.1 min on 4 vCPUs (AMD EPYC).", "r²SCAN single point (18 atoms, 120 k-points): 55 s on 4 vCPUs (AMD EPYC).", "Together these used 12 vCPU-minutes."]}}